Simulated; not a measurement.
{"formula": "Gd4B4O11F2", "space_group": "C2/c", "property": "Mössbauer parameters", "of": {"nucleus": "155Gd"}, "method": {"name": "r²SCAN", "program": "dft", "known_error": "In our tests its isomer shifts missed 17 measured ones by 0.02 mm/s on average, of a range of 0.7."}, "notes": ["The parameters are for atoms at rest. Velocities are for the γ ray of 86.5 keV. The coupling is eQVzz, for the ground level's tabulated quadrupole moment Q of +1270 mb (Stone, IAEA, INDC(NDS)-0833, 2021). A site's number counts its element's sites in the structure's order.", "The isomer shift is against a source in SmPd₃, from the density at the nucleus by a straight line that is fitted to the measured shifts of 17 sites. Thirteen of those sites are in closely related silicides, and none is in an oxide. In our tests on three metals, Vzz was 0.4 to 1.6 times the measured one.", "Spin–orbit coupling is left out, which can move the gradients at and beside Gd. In our tests it moved some heavy elements' by next to nothing, and Bi's in Bi₂Se₃ by over half.", "The gradients are those of the magnetic state, whose order, uneven filling of the orbitals or slight distortion can give a site a gradient or an asymmetry that the structure's symmetry forbids.", "The remaining notes are on the crystal's structure and ground state.", "The gap in r²SCAN is typically 20 to 30% too narrow, by our tests.", "r²SCAN can choose the wrong magnetic order, or give one to a crystal that really has none."], "caution": "The crystal's structure or ground state is in some doubt; see the notes after the results.", "structure": {"cell": {"a": 13.598, "b": 4.638, "c": 13.734, "beta": 91.19}, "sites": [["Gd", "8f", 0.0591, 0.0208, 0.3705], ["Gd", "8f", 0.2202, 0.0181, 0.13], ["B", "8f", 0.0931, 0.4767, 0.214], ["B", "8f", 0.0955, 0.454, 0.5247], ["O", "4e", 0, 0.3467, 0.25], ["O", "8f", 0.0796, 0.1648, 0.535], ["O", "8f", 0.0877, 0.3686, 0.1057], ["O", "8f", 0.0989, 0.2206, 0.7246], ["O", "8f", 0.1144, 0.4402, 0.9343], ["O", "8f", 0.1742, 0.3153, 0.257], ["F", "8f", 0.2305, 0.0247, 0.4232]], "relaxed_in": "r²SCAN", "starting_structure": "a calculated one from the Materials Project"}, "values": {"sites": {"Gd1": {"isomer_shift_mm_per_s": 0.61, "quadrupole_coupling_mm_per_s": -7.5, "Vzz_1e21_V_per_m2": -17.0, "asymmetry": 0.67, "Vzz_axis": "at 24° to its shortest bond (to O)"}, "Gd2": {"isomer_shift_mm_per_s": 0.58, "quadrupole_coupling_mm_per_s": -6.68, "Vzz_1e21_V_per_m2": -15.2, "asymmetry": 0.49, "Vzz_axis": "at 45° to its shortest bond (to O)"}}, "mean_isomer_shift_mm_per_s": 0.59}, "ground_state": {"method": "r²SCAN", "program": "dft", "energy_above_hull_meV_per_atom": 16, "magnetic_order": "antiferromagnetic", "kind_of_order_is_decided_in_this_method": false}, "notes_on_the_results": {"notes": ["No hyperfine field is given, since in our tests at Eu and Gd its contact part was 3 to 8 times the whole measured field.", "The remaining notes are on the crystal's structure and ground state.", "The magnetic order is undecided, since the lowest states are too close to rank with confidence.", "The gap depends on the order: in r²SCAN and on the same k-points, another state, with a net moment of 7.0 μB per formula unit, has a gap that is 0.06 eV narrower."]}, "run_times": {"this_property": ["r²SCAN single point with electric field gradients, with its SCF unconverged (42 atoms, 96 k-points, spin-polarised): 18 min on 16 vCPUs (AMD EPYC).", "r²SCAN single point with electric field gradients (42 atoms, 96 k-points, spin-polarised): 3.8 min on 16 vCPUs (AMD EPYC).", "Together these used 5.7 vCPU-hours."]}}